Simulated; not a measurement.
{"formula": "Cs2KZn2F7", "space_group": "I4/mmm", "property": "relaxed structure and formation energy", "method": {"name": "r²SCAN", "program": "dft", "known_error": "On oxides and halides in our tests, it missed measured formation enthalpies by 0.07 eV per atom and volumes by 1% on average. Its competing phases and elements may have used any of our builds. Put on one zero, their energies agreed within 0.13 meV per atom in nine of ten, but about one magnetic run in fifty ended in another state."}, "notes": ["A learned potential took the relaxation's first steps, and DFT finished it. No distortion of lower symmetry was looked for, except any that an order of spins or orbitals brings, so the crystal may be unstable against one.", "The hull is built from a list of measured and predicted phases of these elements, in the same method. Most of those were relaxed by a learned potential and then loosely by DFT, which in a few left the potential's cell as it was.", "A label such as F1 counts that element's sites, in the structure's order.", "The formation energy is relative to bcc Cs, bcc K, hcp Zn and F₂ molecules.", "Our list of phases has no other structure of this formula, so none was compared.", "The gap of a halide in r²SCAN is typically 25 to 35% too narrow, by our tests."], "values": {"formation_energy_eV_per_atom": -2.831, "energy_above_hull_meV_per_atom": 8, "cohesive_energy_eV_per_atom": 3.77, "band_gap_eV": 5.03, "gap_is_direct": false, "least_direct_gap_eV": 6.35, "density_g_per_cm3": 4.8, "volume_Å3_per_atom": 16.4, "magnetic_order": "none", "dimensions_of_bonding": 3, "is_polar": false, "nearest_neighbours_Å": {"Zn–F": 1.99, "K–F": 2.85, "Cs–F": 2.95}, "neighbours": {"Cs": "9 F (4 at 2.95, 4 at 3.04 and 1 at 3.18 Å)", "K": "12 F (8 at 2.85 and 4 at 2.95 Å) [KF₁₂ cuboctahedron]", "Zn": "6 F (1 at 1.99, 1 at 2.00 and 4 at 2.08 Å) [ZnF₆ octahedron]", "F1": "2 Zn at 1.99 Å (180° apart) and 4 K at 2.95 Å", "F2": "1 Zn at 2.00 Å and 5 Cs (4 at 2.95 and 1 at 3.18 Å)", "F3": "2 Zn at 2.08 Å (178° apart), 2 K at 2.85 Å and 2 Cs at 3.04 Å"}, "shortest_distances_of_other_pairs_Å": {"K–Zn": 3.56, "Cs–Zn": 3.66, "Zn–Zn": 3.98}, "lowest_mixture_of_other_formulas": [{"formula": "Cs7Zn4F15", "space_group": "P2_1/c", "share_of_atoms": 0.619, "formation_energy_eV_per_atom": -2.836, "structure_is_by_analogy": true}, {"formula": "K4Zn3F10", "space_group": "I4/mmm", "share_of_atoms": 0.202, "formation_energy_eV_per_atom": -2.853, "structure_is_from": "Alexandria"}, {"formula": "KZnF3", "space_group": "Pm-3m", "share_of_atoms": 0.179, "formation_energy_eV_per_atom": -2.836, "structure_is_from": "the Materials Project"}], "energy_above_that_mixture_meV_per_atom": 8}, "structure": {"cell": {"a": 4.167, "c": 22.664}, "sites": [["Cs", "4e", 0, 0, 0.1835], ["K", "2a", 0, 0, 0], ["Zn", "4e", 0, 0, 0.4122], ["F", "2b", 0, 0, 0.5], ["F", "4e", 0, 0, 0.3241], ["F", "8g", 0, 0.5, 0.0861]], "relaxed_in": "r²SCAN", "before_relaxation": {"source": "a calculated one from the Alexandria database", "space_group": "I4/mmm", "cell": {"a": 4.251, "c": 23.041}, "sites": [["Cs", "4e", 0, 0, 0.1824], ["K", "2a", 0, 0, 0], ["Zn", "4e", 0, 0, 0.4118], ["F", "2b", 0, 0, 0.5], ["F", "4e", 0, 0, 0.3234], ["F", "8g", 0, 0.5, 0.0864]]}}, "notes_on_the_results": {"notes": ["Through its 6 F, Zn shares corners with 5 Zn (Zn–F–Zn 178 to 180°). That count leaves out Cs and K.", "No moments survive from a start with parallel spins.", "The band gap is indirect, from the zone-boundary point k = (0.5, 0.5, 0) to Γ. The least direct gap lies at a point near k = (0.04, 0, 0). Here k is in the reciprocal axes of the conventional cell."]}, "run_times": {"relaxation_and_ground_state": ["The learned potential PET-MAD, first guess at the structure, which DFT may not use (12 atoms): 10 s on 4 vCPUs (AMD EPYC).", "r²SCAN single point, 2 runs (12 atoms): 12 s (49 k-points, spin-polarised) and 13 s (243 k-points) on 4 vCPUs (Intel Xeon).", "r²SCAN relaxation (12 atoms, 49 k-points, 4 steps): 14 s on 4 vCPUs (Intel Xeon).", "r²SCAN single point with band energies, 2 runs (12 atoms, 49 k-points): 8 s (bands at 47 k-points) and 8 s (bands at 25 k-points) on 4 vCPUs.", "Together these used 4.3 vCPU-minutes."]}}